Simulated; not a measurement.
{"fragment": "SiH2Br2", "formula": "SiH2Br2", "face": "C54-TiSi₂(131)", "about": "Part of a network of reactions for the thermal atomic layer deposition of TiSi2 on itself. The slab was cut from the crystal at rev-vdW-DF2's lattice (a = 4.805, b = 8.267, c = 8.541 Å), and is 7.5 Å thick, with its lowest 50% of atoms held and Si and Ti outermost. In rev-vdW-DF2 its surface energy is 10% above that of the lowest face that was tried, (111), at chemical potentials midway between those of the film's equilibria with its two neighbouring solids. In rev-vdW-DF2's tests of this slab with Cl, CO and an adatom, a finer k-mesh than the energies' moved an energy of adsorption by up to 0.01 eV (0.8%), a wider cell (where the site was the same) by 0.008 eV (0.5%), and more held layers by 0.01 eV (0.7%), where the percentages are of those energies' mean size. By rev-vdW-DF2's static energies this ending would take up more Si even at the film's Si-poor limit, so a lone fragment here binds to a face that would probably be partly covered. The film is taken to be this form of the crystal, though it may grow in another, or be amorphous.", "method": "Plane-wave PAW DFT. rev-vdW-DF2 made the structures and vibrations, from starts that learned potentials proposed, and r²SCAN+rVV10, optB88-vdW and RPBE are single points on those structures. optB88-vdW is close kin to rev-vdW-DF2, so their agreement shows little, and RPBE has no dispersion, so it binds large fragments too weakly. A star marks what is adsorbed. Each fragment is alone in its cell on a clean face, where a film that grows is crowded and rough. Energies are electronic, with no zero-point energy unless they say so. The slab is Ti24Si48, with its lowest 36 atoms held, in a cell of 1.11 nm² by 25 Å, with a dipole correction. Its k-mesh is 2×2 shifted for structures and 3×3 shifted for energies, which are extrapolated from a Gaussian smearing of 0.2 eV. Each energy had a search for lower electronic states. rev-vdW-DF2's also tested for a magnet, and the other methods have spin only where it found one. Free molecules and solids were relaxed in rev-vdW-DF2 too, in cells and meshes of their own, and each method has one cutoff for them and the slab. Atoms count as bonded within 1.22 times the sum of their covalent radii plus 0.1 Å, and hollows of different stacking aren't told apart. Wavenumbers are with the slab held still, so by the reduced mass the stretch of a bond to one of its atoms is too low, by up to about half where that atom is much the lighter.", "search": "The learned potential PET-MAD relaxed 112 starts, which were made by bringing the free molecule down onto the face, and as that could put its centre on the slab, 48 more that were docked. It then tried 64 changes to the lowest. Another learned potential relaxed 144 more starts. DFT relaxed 3 of the proposed structures.", "known_errors": ["Against 9 binding energies of H, O and small molecules on Ru, Rh and Ir, derived from measurements, the mean absolute error was 0.33 eV (29% of the mean size) in rev-vdW-DF2, 0.49 (43%) in r²SCAN+rVV10, 0.33 (29%) in optB88-vdW and 0.29 (25%) in RPBE. In rev-vdW-DF2, all of them were too strong. RPBE's error is mostly that of NH₃ and two alkanes, which it binds too weakly or not at all. In rev-vdW-DF2, 7 differences between them of over 0.2 eV (0.61 on average) were 25% off, and 100% had the right sign. So rev-vdW-DF2 missed our pass mark (0.2 eV and 25%, with differences under 50% off and 85% right in sign). Trends between faces are barely tested. No measured case had a halogen, a precursor or a large ligand, or was on Mo or a compound.", "A random 75 early fragments were searched again, about three times as hard and from another seed. In rev-vdW-DF2 that found a state over 0.1 eV lower (3% of a mean formation energy) in 6 of them, by at most 0.8 eV. The larger ones among them had had about 50 to 65 starts on PET-MAD, where later ones have 112."], "first_starts_that_became_something_else_on_PET-MAD": {"SiHBr2* + H*": 16, "SiH2Br* + Br*": 8, "SiHBr* + Br* + H*": 6, "SiH* + 2 Br* + H*": 3, "others": 2}, "adsorption_energy_eV": {"reaction": "SiH2Br2(g) → SiH2Br2*", "rev-vdW-DF2": -2.0, "r²SCAN+rVV10": -1.96, "optB88-vdW": -2.01, "RPBE": -0.79, "range": "1.22 eV, 72% of their mean size (0.05 eV without RPBE)", "signs": "agree"}, "formation_energy_eV": {"reaction": "2 HBr(g) + SiH4(g) → SiH2Br2* + 2 H2(g)", "rev-vdW-DF2": -3.52, "r²SCAN+rVV10": -3.55, "optB88-vdW": -3.58, "RPBE": -2.18, "range": "1.40 eV, 44% of their mean size (0.06 eV without RPBE)", "signs": "agree"}, "desorption": {"about": "Whole, by detailed balance with an ideal gas, assuming that every collision sticks with no barrier, on 15 sites a nm². It may react sooner. The adsorbate's atoms vibrate harmonically on a rigid slab, with imaginary modes and those under 50 cm⁻¹ raised to that, which understates the entropy of what is loosely bound.", "°C": [200, 300, 400], "rev-vdW-DF2_zero_point_change_on_adsorbing_eV": -0.03, "free_energy_of_adsorption_at_10_Pa_eV": {"rev-vdW-DF2": [-0.72, -0.47, -0.21], "r²SCAN+rVV10": [-0.68, -0.42, -0.17], "optB88-vdW": [-0.73, -0.47, -0.22], "RPBE": [0.48, 0.74, 1.0]}, "log10_rate_constant_per_s": {"rev-vdW-DF2": [-4.0, -0.4, 2.1], "r²SCAN+rVV10": [-3.5, 0.0, 2.5], "optB88-vdW": [-4.1, -0.5, 2.1], "RPBE": [8.9, 10.3, 11.2], "range": [13.0, 10.8, 9.1], "range_without_RPBE": [0.6, 0.5, 0.4]}}, "in_rev-vdW-DF2": {"bonded": "Br to 1 Ti; Si to 1 Si and 1 Ti; H to 1 Ti; Br to 2 Ti", "bonds_to_the_slab_Å": {"Br1–Ti(s)": [2.65], "Si2–Si(s)": [2.4], "Si2–Ti(s)": [2.69], "H3–Ti(s)": [2.0], "Br5–Ti(s)": [2.74, 2.78]}, "own_bonds_Å": {"Br1–Si2": 2.45, "Si2–H3": 1.59, "Si2–H4": 1.49, "Si2–Br5": 2.85}, "bader_charge_e": -0.99, "bader_charges_e": {"Br1": -0.62, "Si2": 1.45, "H3": -0.63, "H4": -0.61, "Br5": -0.58}, "work_function_eV": {"clean": 4.38, "with_it": 4.58}, "d_band_centre_of_the_bonded_atoms_when_clean_eV": 1.04, "largest_move_of_a_slab_atom_Å": 0.3, "wavenumbers_cm-1": "49 63 77 99 121 126 150 195 272 458 685 733 1080 1555 2132", "structure_Å": "Br1 0.00 0.00 2.45; Si2 -1.28 -2.06 2.09; H3 -2.67 -1.35 1.77; H4 -1.34 -2.36 3.55; Br5 -3.01 -4.32 1.98; Ti(s) 0.61 0.89 0.03; Ti(s) -3.02 -2.35 0.07; Si(s) -0.40 -3.31 0.25; Ti(s) -2.07 -5.24 -0.46"}, "doubts": ["Some of these results are doubtful; see the notes after them."], "notes_on_the_results": {"doubts": ["In DFT 1 of its 3 starts didn't stay whole, and the lowest of those became SiHBr* + Br* + H*, so this minimum may be a high and short-lived one, whose energy is no guide to how strongly the face binds it."]}, "run_times": ["a search for a fragment's poses with the learned potential PET-MAD (77 atoms): 633 s on 16 vCPUs (AMD EPYC).", "relaxations with a learned potential, and not DFT (77 atoms): 21 s on one shared H100.", "rev-vdW-DF2 relaxation of a slab, 4 runs (72 to 77 atoms): 31 to 153 s each on 16 vCPUs (AMD EPYC).", "rev-vdW-DF2 single point on a slab, with a search for lower electronic states, 3 runs (72 to 77 atoms): 14 to 363 s each on 16 vCPUs (AMD EPYC, Intel Xeon).", "r²SCAN+rVV10 single point on a slab, with a search for lower electronic states, 2 runs (72 to 77 atoms): 97 to 104 s each on 16 vCPUs (AMD EPYC).", "optB88-vdW single point on a slab, with a search for lower electronic states, 2 runs (72 to 77 atoms): 31 to 86 s each on 16 vCPUs (AMD EPYC, Intel Xeon).", "RPBE single point on a slab, with a search for lower electronic states, 2 runs (72 to 77 atoms): 40 to 53 s each on 16 vCPUs (AMD EPYC, Intel Xeon).", "rev-vdW-DF2 force constants of an adsorbate by finite differences in the DFT code (77 atoms): 265 s on 16 vCPUs (AMD EPYC)."]}